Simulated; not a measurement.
{"formula": "Sr3Au6Ge2Si", "space_group": "P-3m1", "property": "plasma frequency and Fermi velocity", "method": {"name": "r²SCAN", "program": "The DFT code and BoltzTraP2 26.3.1", "known_error": "In our tests on 28 metals, its plasma frequencies missed the measured ones by 13% in the median and were mostly too high, most of all in the magnets Fe and FeSn, at 1.7 and 2.6 times the measured."}, "notes": ["BoltzTraP2 interpolated the bands from 1588 irreducible k-points. The sums over the Fermi surface are at 300 K, without spin–orbit coupling. The plasma frequency is Drude's, unscreened. All electrons are taken to have one mean free path λ, which isn't calculated. Correlations that make electrons heavier are left out."], "values": {"plasma_frequency_eV": 3.58, "rms_fermi_velocity_1e5_m_per_s": 5.74, "resistivity_times_mean_free_path_1e-16_ohm_m2": 24.1, "lowest_plasma_frequency_eV": 3.15, "highest_plasma_frequency_eV": 3.77, "resistivity_times_mean_free_path_along_best_axis_1e-16_ohm_m2": 23.2, "resistivity_times_mean_free_path_along_worst_axis_1e-16_ohm_m2": 26.1}, "structure": {"cell": {"a": 6.603, "c": 7.89}, "sites": [["Sr", "1a", 0, 0, 0], ["Sr", "2d", "1/3", "2/3", 0.3037], ["Au", "6i", 0.1787, 0.8213, 0.67], ["Ge", "2d", "1/3", "2/3", 0.8991], ["Si", "1b", 0, 0, 0.5]], "relaxed_in": "r²SCAN", "starting_structure": "a calculated one from the Alexandria database"}, "ground_state": {"method": "r²SCAN", "program": "dft", "energy_above_hull_meV_per_atom": 106, "magnetic_order": "none"}, "notes_on_the_results": {"notes": ["The plasma frequency is 3.77 eV in the ab plane and 3.15 along c, with a root mean square of 3.58. On their own k-mesh, these sums have 0.37 states per eV and atom at the Fermi level.", "The resistivity times λ is 23.2 × 10⁻¹⁶ Ω m² in the ab plane and 26.1 along c, with a harmonic mean of 24.1."]}, "run_times": {"this_property": ["r²SCAN single point with band energies (12 atoms, 144 k-points, bands at 38 k-points): 35 s on 4 vCPUs (Intel Xeon).", "r²SCAN single point with band energies, 9 runs (12 atoms, 144 k-points): from 15 s (bands at 231 k-points) to 77 s (bands at 794 k-points) on 16 vCPUs, summing to 6.0 min.", "BoltzTraP2, band interpolation and Boltzmann transport, 5 runs (12 atoms, 6 bands): from 6 s (38 irreducible k-points) to 21 s (1,588 irreducible k-points) on 4 vCPUs (AMD EPYC), summing to 48 s.", "Together these used 1.7 vCPU-hours."]}}